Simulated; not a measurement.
{"formula": "BaSm2Te4", "space_group": "Pnma", "property": "effective masses", "method": {"name": "r²SCAN+rVV10 without spin–orbit coupling or phonons, as the bare bands' conductivity masses, averaged over each edge's carriers at 300 K", "program": "Our DFT code and BoltzTraP2 26.3.1", "known_error": "We have no test with 4f electrons in the core, and in our tests against HSE06 with spin–orbit coupling, r²SCAN's mean masses were 8% off for the electrons of 12 semiconductors and 13% off for the holes of nine, which were mostly too light."}, "notes": ["A carrier's mass is the harmonic mean over directions.", "The distance to the next band is the least at one k-point, among the states within 0.1 eV of the edge.", "Spin–orbit coupling on its heavy atoms can change the masses markedly.", "Real 4f levels, which are left out, can lie within the gap, and then take the place of a band edge.", "The remaining notes are on the crystal's structure and ground state.", "Sm is calculated as trivalent, with its 4f electrons held in the core, so their moment and levels are left out. Its PAW file is pslibrary's, regenerated with an added f projector that was set by agreement with VASP.", "Sm's empty 4f level may really lie below the conduction band, and narrow the gap.", "Without spin–orbit coupling, a narrow gap in r²SCAN+rVV10 of a compound of Sb, Te, Hg or Tl can be too wide as well as too narrow.", "With spin–orbit coupling a gap in r²SCAN+rVV10 is usually too narrow, so it needn't be nearer the real one than the gap without.", "The ground state's values with spin–orbit coupling are our DFT code's without it, plus the changes that VASP finds in r²SCAN, since our DFT code can't add it with our PAW files that hold 4f electrons in the core."], "caution": "The crystal's structure or ground state is in some doubt; see the notes after the results.", "structure": {"cell": {"a": 13.785, "b": 4.522, "c": 16.407}, "sites": [["Ba", "4c", 0.24, 0.25, 0.1678], ["Sm", "4c", 0.0638, 0.25, 0.3916], ["Sm", "4c", 0.0802, 0.25, 0.9028], ["Te", "4c", 0.0898, 0.25, 0.5789], ["Te", "4c", 0.2936, 0.25, 0.8329], ["Te", "4c", 0.369, 0.25, 0.5287], ["Te", "4c", 0.4751, 0.25, 0.2835]], "relaxed_in": "r²SCAN+rVV10", "starting_structure": "a measured one from the Crystallography Open Database"}, "values": {"electron_mass_mₑ": 0.46, "electron_masses_by_direction_mₑ": {"along b": 0.25, "along c": 0.61, "along a": 1.1}, "electron_density_of_states_mass_mₑ": 0.54, "effective_density_of_conduction_states_at_300_K_per_cm3": 9.8e+18, "conduction_bottom_at": "Γ", "distance_to_the_next_conduction_band_eV": 0.2, "hole_mass_mₑ": 0.55, "hole_masses_by_direction_mₑ": {"along a": 0.27, "along c": 0.95, "along b": 1.5}, "hole_density_of_states_mass_mₑ": 0.87, "effective_density_of_valence_states_at_300_K_per_cm3": 2e+19, "valence_top_at": "Γ", "distance_to_the_next_valence_band_eV": 0.12}, "ground_state": {"method": "r²SCAN+rVV10", "program": "our DFT code", "energy_above_hull_meV_per_atom": 0, "magnetic_order_without_4f_moments": "none"}, "notes_on_the_results": {"notes": ["The remaining notes are on the crystal's structure and ground state.", "The ground state's band edges weren't searched for again with spin–orbit coupling, so its gap with that may be too wide."]}, "run_times": {"this_property": ["Our DFT code, r²SCAN+rVV10 single point with band energies, 6 runs (28 atoms, 12 k-points): from 19 s (bands at 20 k-points) to 3.7 min (bands at 320 k-points) on 16 vCPUs (AMD EPYC), summing to 12 min.", "Our DFT code, r²SCAN+rVV10 single point with band energies (28 atoms, 12 k-points, bands at 1 k-point): 31 s on 4 vCPUs (AMD EPYC).", "BoltzTraP2, band interpolation and Boltzmann transport (28 atoms, 11 bands, 424 irreducible k-points): 11 s on 4 vCPUs (AMD EPYC).", "Together these used 3.2 vCPU-hours."]}}